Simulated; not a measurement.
{"formula": "VMo2", "space_group": "I4/mmm", "property": "plasma frequency and Fermi velocity", "method": {"name": "r²SCAN", "program": "The DFT code and BoltzTraP2 26.3.1", "known_error": "In our tests on 28 metals, its plasma frequencies missed the measured ones by 13% in the median and were mostly too high, most of all in the magnets Fe and FeSn, at 1.7 and 2.6 times the measured."}, "notes": ["BoltzTraP2 interpolated the bands from 387 irreducible k-points. The sums over the Fermi surface are at 300 K, without spin–orbit coupling. The plasma frequency is Drude's, unscreened. All electrons are taken to have one mean free path λ, which isn't calculated. Correlations that make electrons heavier are left out."], "structure": {"cell": {"a": 3.092, "c": 9.264}, "sites": [["V", "2a", 0, 0, 0], ["Mo", "4e", 0, 0, 0.3344]], "relaxed_in": "r²SCAN", "starting_structure": "a calculated one from the Alexandria database"}, "values": {"plasma_frequency_eV": 7.12, "rms_fermi_velocity_1e5_m_per_s": 7.7, "resistivity_times_mean_free_path_1e-16_ohm_m2": 8.08, "lowest_plasma_frequency_eV": 6.89, "highest_plasma_frequency_eV": 7.23, "resistivity_times_mean_free_path_along_best_axis_1e-16_ohm_m2": 7.89, "resistivity_times_mean_free_path_along_worst_axis_1e-16_ohm_m2": 8.49}, "ground_state": {"method": "r²SCAN", "program": "dft", "energy_above_hull_meV_per_atom": 0, "magnetic_order": "none"}, "notes_on_the_results": {"notes": ["The plasma frequency is 7.23 eV in the ab plane and 6.89 along c, with a root mean square of 7.12.", "The resistivity times λ is 7.89 × 10⁻¹⁶ Ω m² in the ab plane and 8.49 along c, with a harmonic mean of 8.08."]}, "run_times": {"this_property": ["r²SCAN single point with band energies, 3 runs (3 atoms, 972 k-points): from 7 s (bands at 161 k-points) to 9 s (bands at 387 k-points) on 4 vCPUs (AMD EPYC), summing to 24 s.", "BoltzTraP2, band interpolation and Boltzmann transport, 2 runs (3 atoms, 6 bands): 11 s (387 irreducible k-points) and 12 s (161 irreducible k-points) on 4 vCPUs (AMD EPYC).", "Together these used 3.1 vCPU-minutes."]}}